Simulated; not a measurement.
{"series": "dissociative adsorption, as the crystal changes (reaction: Ga(CH₃)₃(g) → Ga(CH₃)₂* + CH₃*; face: (111)A-2×2; cover of the other sites: none; site: two bonded surface atoms)", "what_changes": "the crystal", "about": "These values are gathered from the members' own records, and the series may have further members that aren't given here. A pair of members is compared in the methods that have both. The methods disagree on it if two put it in opposite orders, each by more than any stated margin, and it's otherwise too close to tell if one is within that margin. Signs are counted likewise. A percentage is null where the mean size is within the margin. Agreement between methods doesn't show that they're right.", "quantities": [{"quantity": "the barrier from the lowest earlier minimum on the surface to the saddle, in eV", "methods_and_checks": ["Plane-wave PAW DFT on slabs in the DFT code, with no zero-point terms. A learned potential proposed the structures, r²SCAN+rVV10 converged them, and any other method is a single point on those. This sort of step missed our check against measurements. Against 3 measured activation energies of hydrides' and HCl's sticking on Si(001) and Ge(001), with zero-point terms added and the lowest of our mechanisms for each, r²SCAN+rVV10 was off by 0.33 eV on average (98% of their mean size), and too low in each. On the same structures the error was 0.26 eV (77%) in HSE06-D3(BJ), 0.21 eV (62%) in rev-vdW-DF2, 0.19 eV (57%) in RPBE. An apparent activation energy of sticking is only a rough measure of the saddle's energy from the gas. RPBE has no dispersion term, so can put a state that dispersion binds, as it does a large adsorbed molecule, far too high. The methods' agreement is therefore also counted without it."], "members": [{"member": "GaAs, at two bonded surface atoms (bare Ga and bare As)", "r²SCAN+rVV10": 0.04, "HSE06-D3(BJ)": 0.08, "rev-vdW-DF2": 0.18, "RPBE": 0.29, "ωB97M-V": 0.14}, {"member": "InP, at two bonded surface atoms (bare In and bare P)", "r²SCAN+rVV10": 0.15, "HSE06-D3(BJ)": 0.16, "rev-vdW-DF2": 0.21, "RPBE": 0.25, "ωB97M-V": 0.18}], "agreement": {"margin": 0.03, "all methods but RPBE": {"on_each_member's_sign": {"agree": 2, "disagree": 0}, "on_each_pair's_order": {"agree": 0, "disagree": 0, "too_close_to_tell": 1}}, "all methods": {"on_each_member's_sign": {"agree": 2, "disagree": 0}, "on_each_pair's_order": {"agree": 0, "disagree": 1}}, "HSE06-D3(BJ) against r²SCAN+rVV10": {"on_each_member's_sign": {"agree": 2, "disagree": 0}, "on_each_pair's_order": {"agree": 1, "disagree": 0}, "mean_difference": 0.025, "mean_absolute_difference_as_percent_of_the_mean_size": 26.3, "mean_absolute_difference_in_changes_between_members_as_percent_of_their_mean_size": 27.3}, "rev-vdW-DF2 against r²SCAN+rVV10": {"on_each_member's_sign": {"agree": 2, "disagree": 0}, "on_each_pair's_order": {"agree": 0, "disagree": 0, "too_close_to_tell": 1}, "mean_difference": 0.1, "mean_absolute_difference_as_percent_of_the_mean_size": 105.3, "mean_absolute_difference_in_changes_between_members_as_percent_of_their_mean_size": 72.7}, "ωB97M-V against r²SCAN+rVV10": {"on_each_member's_sign": {"agree": 2, "disagree": 0}, "on_each_pair's_order": {"agree": 1, "disagree": 0}, "mean_difference": 0.065, "mean_absolute_difference_as_percent_of_the_mean_size": 68.4, "mean_absolute_difference_in_changes_between_members_as_percent_of_their_mean_size": 63.6}, "RPBE against r²SCAN+rVV10": {"on_each_member's_sign": {"agree": 2, "disagree": 0}, "on_each_pair's_order": {"agree": 0, "disagree": 1}, "mean_difference": 0.175, "mean_absolute_difference_as_percent_of_the_mean_size": 184.2, "mean_absolute_difference_in_changes_between_members_as_percent_of_their_mean_size": 136.4}}}, {"quantity": "the largest rise on the whole way from the reactants to the products, any desorption included, in eV", "methods_and_checks": ["Plane-wave PAW DFT on slabs in the DFT code, with no zero-point terms. A learned potential proposed the structures, r²SCAN+rVV10 converged them, and any other method is a single point on those. This sort of step missed our check against measurements. Against 3 measured activation energies of hydrides' and HCl's sticking on Si(001) and Ge(001), with zero-point terms added and the lowest of our mechanisms for each, r²SCAN+rVV10 was off by 0.33 eV on average (98% of their mean size), and too low in each. On the same structures the error was 0.26 eV (77%) in HSE06-D3(BJ), 0.21 eV (62%) in rev-vdW-DF2, 0.19 eV (57%) in RPBE. An apparent activation energy of sticking is only a rough measure of the saddle's energy from the gas. RPBE has no dispersion term, so can put a state that dispersion binds, as it does a large adsorbed molecule, far too high. The methods' agreement is therefore also counted without it."], "members": [{"member": "GaAs, at two bonded surface atoms (bare Ga and bare As)", "r²SCAN+rVV10": 0.04, "HSE06-D3(BJ)": 0.08, "rev-vdW-DF2": 0.18, "RPBE": 0.57, "ωB97M-V": 0.14}, {"member": "InP, at two bonded surface atoms (bare In and bare P)", "r²SCAN+rVV10": 0.15, "HSE06-D3(BJ)": 0.16, "rev-vdW-DF2": 0.21, "RPBE": 0.46, "ωB97M-V": 0.18}], "agreement": {"margin": 0.03, "all methods but RPBE": {"on_each_member's_sign": {"agree": 2, "disagree": 0}, "on_each_pair's_order": {"agree": 0, "disagree": 0, "too_close_to_tell": 1}}, "all methods": {"on_each_member's_sign": {"agree": 2, "disagree": 0}, "on_each_pair's_order": {"agree": 0, "disagree": 1}}, "HSE06-D3(BJ) against r²SCAN+rVV10": {"on_each_member's_sign": {"agree": 2, "disagree": 0}, "on_each_pair's_order": {"agree": 1, "disagree": 0}, "mean_difference": 0.025, "mean_absolute_difference_as_percent_of_the_mean_size": 26.3, "mean_absolute_difference_in_changes_between_members_as_percent_of_their_mean_size": 27.3}, "rev-vdW-DF2 against r²SCAN+rVV10": {"on_each_member's_sign": {"agree": 2, "disagree": 0}, "on_each_pair's_order": {"agree": 0, "disagree": 0, "too_close_to_tell": 1}, "mean_difference": 0.1, "mean_absolute_difference_as_percent_of_the_mean_size": 105.3, "mean_absolute_difference_in_changes_between_members_as_percent_of_their_mean_size": 72.7}, "ωB97M-V against r²SCAN+rVV10": {"on_each_member's_sign": {"agree": 2, "disagree": 0}, "on_each_pair's_order": {"agree": 1, "disagree": 0}, "mean_difference": 0.065, "mean_absolute_difference_as_percent_of_the_mean_size": 68.4, "mean_absolute_difference_in_changes_between_members_as_percent_of_their_mean_size": 63.6}, "RPBE against r²SCAN+rVV10": {"on_each_member's_sign": {"agree": 2, "disagree": 0}, "on_each_pair's_order": {"agree": 0, "disagree": 1}, "mean_difference": 0.42, "mean_absolute_difference_as_percent_of_the_mean_size": 442.1, "mean_absolute_difference_in_changes_between_members_as_percent_of_their_mean_size": 200.0}}}, {"quantity": "the saddle's energy from the gas, in eV", "methods_and_checks": ["Plane-wave PAW DFT on slabs in the DFT code, with no zero-point terms. A learned potential proposed the structures, r²SCAN+rVV10 converged them, and any other method is a single point on those. This sort of step missed our check against measurements. Against 3 measured activation energies of hydrides' and HCl's sticking on Si(001) and Ge(001), with zero-point terms added and the lowest of our mechanisms for each, r²SCAN+rVV10 was off by 0.33 eV on average (98% of their mean size), and too low in each. On the same structures the error was 0.26 eV (77%) in HSE06-D3(BJ), 0.21 eV (62%) in rev-vdW-DF2, 0.19 eV (57%) in RPBE. An apparent activation energy of sticking is only a rough measure of the saddle's energy from the gas. RPBE has no dispersion term, so can put a state that dispersion binds, as it does a large adsorbed molecule, far too high. The methods' agreement is therefore also counted without it."], "members": [{"member": "GaAs, at two bonded surface atoms (bare Ga and bare As)", "r²SCAN+rVV10": -0.63, "HSE06-D3(BJ)": -0.74, "rev-vdW-DF2": -0.35, "RPBE": 0.57, "ωB97M-V": -0.58}, {"member": "InP, at two bonded surface atoms (bare In and bare P)", "r²SCAN+rVV10": -0.69, "HSE06-D3(BJ)": -0.78, "rev-vdW-DF2": -0.42, "RPBE": 0.46, "ωB97M-V": -0.67}], "agreement": {"margin": 0.03, "all methods but RPBE": {"on_each_member's_sign": {"agree": 2, "disagree": 0}, "on_each_pair's_order": {"agree": 1, "disagree": 0}}, "all methods": {"on_each_member's_sign": {"agree": 0, "disagree": 2}, "on_each_pair's_order": {"agree": 1, "disagree": 0}}, "HSE06-D3(BJ) against r²SCAN+rVV10": {"on_each_member's_sign": {"agree": 2, "disagree": 0}, "on_each_pair's_order": {"agree": 1, "disagree": 0}, "mean_difference": -0.1, "mean_absolute_difference_as_percent_of_the_mean_size": 15.2, "mean_absolute_difference_in_changes_between_members_as_percent_of_their_mean_size": 33.3}, "rev-vdW-DF2 against r²SCAN+rVV10": {"on_each_member's_sign": {"agree": 2, "disagree": 0}, "on_each_pair's_order": {"agree": 1, "disagree": 0}, "mean_difference": 0.275, "mean_absolute_difference_as_percent_of_the_mean_size": 41.7, "mean_absolute_difference_in_changes_between_members_as_percent_of_their_mean_size": 16.7}, "ωB97M-V against r²SCAN+rVV10": {"on_each_member's_sign": {"agree": 2, "disagree": 0}, "on_each_pair's_order": {"agree": 1, "disagree": 0}, "mean_difference": 0.035, "mean_absolute_difference_as_percent_of_the_mean_size": 5.3, "mean_absolute_difference_in_changes_between_members_as_percent_of_their_mean_size": 50.0}, "RPBE against r²SCAN+rVV10": {"on_each_member's_sign": {"agree": 0, "disagree": 2}, "on_each_pair's_order": {"agree": 1, "disagree": 0}, "mean_difference": 1.17, "mean_absolute_difference_as_percent_of_the_mean_size": 178.0, "mean_absolute_difference_in_changes_between_members_as_percent_of_their_mean_size": 83.3}}}, {"quantity": "the adsorption energy, in eV", "methods_and_checks": ["Plane-wave PAW DFT on slabs in the DFT code, with no zero-point terms. A learned potential proposed the structures, r²SCAN+rVV10 converged them, and any other method is a single point on those. This sort of step missed our check against measurements. Against 3 measured activation energies of hydrides' and HCl's sticking on Si(001) and Ge(001), with zero-point terms added and the lowest of our mechanisms for each, r²SCAN+rVV10 was off by 0.33 eV on average (98% of their mean size), and too low in each. On the same structures the error was 0.26 eV (77%) in HSE06-D3(BJ), 0.21 eV (62%) in rev-vdW-DF2, 0.19 eV (57%) in RPBE. An apparent activation energy of sticking is only a rough measure of the saddle's energy from the gas. RPBE has no dispersion term, so can put a state that dispersion binds, as it does a large adsorbed molecule, far too high. The methods' agreement is therefore also counted without it."], "members": [{"member": "GaAs, at two bonded surface atoms (bare Ga and bare As)", "r²SCAN+rVV10": -0.67, "HSE06-D3(BJ)": -0.81, "rev-vdW-DF2": -0.53, "RPBE": 0.28, "ωB97M-V": -0.72}, {"member": "InP, at two bonded surface atoms (bare In and bare P)", "r²SCAN+rVV10": -0.83, "HSE06-D3(BJ)": -0.95, "rev-vdW-DF2": -0.62, "RPBE": 0.21, "ωB97M-V": -0.85}], "agreement": {"margin": 0.03, "all methods but RPBE": {"on_each_member's_sign": {"agree": 2, "disagree": 0}, "on_each_pair's_order": {"agree": 1, "disagree": 0}}, "all methods": {"on_each_member's_sign": {"agree": 0, "disagree": 2}, "on_each_pair's_order": {"agree": 1, "disagree": 0}}, "HSE06-D3(BJ) against r²SCAN+rVV10": {"on_each_member's_sign": {"agree": 2, "disagree": 0}, "on_each_pair's_order": {"agree": 1, "disagree": 0}, "mean_difference": -0.13, "mean_absolute_difference_as_percent_of_the_mean_size": 17.3, "mean_absolute_difference_in_changes_between_members_as_percent_of_their_mean_size": 12.5}, "rev-vdW-DF2 against r²SCAN+rVV10": {"on_each_member's_sign": {"agree": 2, "disagree": 0}, "on_each_pair's_order": {"agree": 1, "disagree": 0}, "mean_difference": 0.175, "mean_absolute_difference_as_percent_of_the_mean_size": 23.3, "mean_absolute_difference_in_changes_between_members_as_percent_of_their_mean_size": 43.7}, "ωB97M-V against r²SCAN+rVV10": {"on_each_member's_sign": {"agree": 2, "disagree": 0}, "on_each_pair's_order": {"agree": 1, "disagree": 0}, "mean_difference": -0.035, "mean_absolute_difference_as_percent_of_the_mean_size": 4.7, "mean_absolute_difference_in_changes_between_members_as_percent_of_their_mean_size": 18.7}, "RPBE against r²SCAN+rVV10": {"on_each_member's_sign": {"agree": 0, "disagree": 2}, "on_each_pair's_order": {"agree": 1, "disagree": 0}, "mean_difference": 0.995, "mean_absolute_difference_as_percent_of_the_mean_size": 132.7, "mean_absolute_difference_in_changes_between_members_as_percent_of_their_mean_size": 56.3}}}, {"quantity": "the reaction energy, in eV", "methods_and_checks": ["Plane-wave PAW DFT on slabs in the DFT code, with no zero-point terms. A learned potential proposed the structures, r²SCAN+rVV10 converged them, and any other method is a single point on those. This sort of step missed our check against measurements. Against 3 measured activation energies of hydrides' and HCl's sticking on Si(001) and Ge(001), with zero-point terms added and the lowest of our mechanisms for each, r²SCAN+rVV10 was off by 0.33 eV on average (98% of their mean size), and too low in each. On the same structures the error was 0.26 eV (77%) in HSE06-D3(BJ), 0.21 eV (62%) in rev-vdW-DF2, 0.19 eV (57%) in RPBE. An apparent activation energy of sticking is only a rough measure of the saddle's energy from the gas. RPBE has no dispersion term, so can put a state that dispersion binds, as it does a large adsorbed molecule, far too high. The methods' agreement is therefore also counted without it."], "members": [{"member": "GaAs, at two bonded surface atoms (bare Ga and bare As)", "r²SCAN+rVV10": -1.23, "HSE06-D3(BJ)": -1.41, "rev-vdW-DF2": -0.89, "RPBE": 0.02, "ωB97M-V": -1.19}, {"member": "InP, at two bonded surface atoms (bare In and bare P)", "r²SCAN+rVV10": -1.35, "HSE06-D3(BJ)": -1.53, "rev-vdW-DF2": -1.06, "RPBE": -0.22, "ωB97M-V": -1.29}], "agreement": {"margin": 0.03, "all methods but RPBE": {"on_each_member's_sign": {"agree": 2, "disagree": 0}, "on_each_pair's_order": {"agree": 1, "disagree": 0}}, "all methods": {"on_each_member's_sign": {"agree": 1, "disagree": 0, "too_close_to_tell": 1}, "on_each_pair's_order": {"agree": 1, "disagree": 0}}, "HSE06-D3(BJ) against r²SCAN+rVV10": {"on_each_member's_sign": {"agree": 2, "disagree": 0}, "on_each_pair's_order": {"agree": 1, "disagree": 0}, "mean_difference": -0.18, "mean_absolute_difference_as_percent_of_the_mean_size": 14.0, "mean_absolute_difference_in_changes_between_members_as_percent_of_their_mean_size": 0.0}, "rev-vdW-DF2 against r²SCAN+rVV10": {"on_each_member's_sign": {"agree": 2, "disagree": 0}, "on_each_pair's_order": {"agree": 1, "disagree": 0}, "mean_difference": 0.315, "mean_absolute_difference_as_percent_of_the_mean_size": 24.4, "mean_absolute_difference_in_changes_between_members_as_percent_of_their_mean_size": 41.7}, "ωB97M-V against r²SCAN+rVV10": {"on_each_member's_sign": {"agree": 2, "disagree": 0}, "on_each_pair's_order": {"agree": 1, "disagree": 0}, "mean_difference": 0.05, "mean_absolute_difference_as_percent_of_the_mean_size": 3.9, "mean_absolute_difference_in_changes_between_members_as_percent_of_their_mean_size": 16.7}, "RPBE against r²SCAN+rVV10": {"on_each_member's_sign": {"agree": 1, "disagree": 0, "too_close_to_tell": 1}, "on_each_pair's_order": {"agree": 1, "disagree": 0}, "mean_difference": 1.19, "mean_absolute_difference_as_percent_of_the_mean_size": 92.2, "mean_absolute_difference_in_changes_between_members_as_percent_of_their_mean_size": 100.0}}}]}